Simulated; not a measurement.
{"formula": "Al2GeCl8", "space_group": "C2/m", "property": "refractive index and optical absorption", "method": {"name": "r²SCAN+rVV10 by independent particles, moved to HSE06's gap, without excitons, local fields, phonons or spin–orbit coupling", "program": "dft", "known_error": "In our tests on 54 crystals with direct gaps over 1.2 eV, it missed the refractive index measured below the gap by 3% on average, while Abbe numbers were about a quarter too high, and absorption near the edge was often only half the measured."}, "notes": ["Local fields would lower the index and the absorption most for light polarised perpendicular to its chains.", "The onsets rest on HSE06's gap, which is too narrow in such halides, and leave out excitons, which lower a real edge and so take back part of that error. In our tests on five, that gap lay from 1.5 eV under the measured edge of absorption to 0.3 above it.", "Coordinates of k are in the reciprocal axes of the conventional cell.", "The remaining notes are on the crystal's structure and ground state.", "The gap of a halide in r²SCAN+rVV10 is typically 25 to 35% too narrow, by our tests."], "caution": "The crystal's structure or ground state is in some doubt; see the notes after the results.", "structure": {"cell": {"a": 12.775, "b": 7.623, "c": 6.117, "beta": 96.39}, "sites": [["Al", "4i", 0.1859, 0, 0.6377], ["Ge", "2a", 0, 0, 0], ["Cl", "4i", 0.1766, 0, 0.2816], ["Cl", "4i", 0.3459, 0, 0.7596], ["Cl", "8j", 0.0981, 0.2209, 0.7489]], "relaxed_in": "r²SCAN+rVV10", "starting_structure": "a calculated one from the Open Quantum Materials Database"}, "values": {"refractive_index_at_long_wavelengths": 1.8, "electronic_permittivity": 3.22, "refractive_index_at_589_nm": 1.84, "refractive_index_at_589_nm_by_polarisation": {"along b": 1.78, "at 40° from c": 1.85, "at 34° from a": 1.88}, "birefringence_at_long_wavelengths": 0.085, "birefringence_at_589_nm": 0.093, "abbe_number": 27, "onset_of_direct_absorption_at_1_per_μm_eV": 4.99, "onset_above_band_gap_eV": 0.28, "onset_of_direct_absorption_at_10_per_μm_eV": 5.01, "direct_absorption_at_589_nm_per_μm": 0, "efficiency_of_an_ideal_solar_cell_0.5_μm_thick_by_direct_absorption_percent": 0.0}, "ground_state": {"method": "r²SCAN+rVV10", "program": "dft", "energy_above_hull_meV_per_atom": 46, "magnetic_order": "none"}, "notes_on_the_results": {"notes": ["Every transition is moved up by 0.74 eV, which makes the least direct gap 4.99 eV, as in HSE06. The band gap in HSE06 is 4.71 eV, and without phonons nothing is absorbed between the two.", "The transition across r²SCAN+rVV10's least direct gap, at the zone-boundary point k = (0, 0, 0.5), is weak: its Kane energy 2|p|²/m is 0.58 eV, as a mean over polarisations. The first transition at that point whose mean Kane energy is 1 eV or more lies 0.37 eV higher. But absorption is strong just above that gap, so the transition across the least direct gap doesn't describe the edge.", "Some polarisation reaches 1 per μm at 4.99 eV, and at 5.20 eV all of them do, a spread of 0.20 eV. The first polarisation lies along b and the last at 22° from c, 90° apart.", "Up to 12 eV, the mean ε₂, smoothed by 0.1 eV, has 5 peaks, of which the lowest in energy and the most prominent are 4.1 at 5.3 eV, 4.1 at 5.9 eV, 2.8 at 6.6 eV and 2.9 at 7.3 eV.", "The remaining notes are on the crystal's structure and ground state.", "The crystal's relaxation moved far from the starting structure."]}, "run_times": {"this_property": ["HSE06 single point with band energies (11 atoms, 3×3×3 k-mesh, bands at 6 k-points): 16 s on 16 vCPUs (Intel Xeon).", "r²SCAN+rVV10 single point with independent-particle optics (11 atoms, 60 k-points, 92 bands, k·p interpolation between the k-points): 93 s on 4 vCPUs (Intel Xeon).", "r²SCAN+rVV10 single point with independent-particle optics (11 atoms, 60 k-points, 1 k-point for the optics, 27 empty bands): 49 s on 4 vCPUs (Intel Xeon).", "Together these used 14 vCPU-minutes."]}}